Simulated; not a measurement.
{"formula": "SrPb2O2Cl2", "space_group": "C2/m", "property": "band gap", "method": {"name": "HSE06, without phonons or spin–orbit coupling, but for the values that name the coupling", "program": "dft", "known_error": "In our tests on 150 semiconductors to which it gave 1 to 4 eV, HSE06 missed the measured gap by 0.3 eV on average, and was up to about 1 eV too narrow in ionic ones."}, "notes": ["HSE06's band edges were sought on its k-mesh, at points where the ground state's bands lie at or near their edges, and where its own levels pointed to a narrower gap. So a place that symmetry doesn't fix is usually taken from those bands, and is only rough.", "The change that spin–orbit coupling makes to the gap is from HSE06 made self-consistent with it.", "In our tests on five halides of Tl or Pb, HSE06's gap with the coupling was 0.4 to 1.0 eV narrower than the measured one.", "Coordinates of k are in the reciprocal axes of the conventional cell."], "structure": {"cell": {"a": 13.445, "b": 3.88, "c": 8.109, "beta": 127.95}, "sites": [["Sr", "2a", 0, 0, 0], ["Pb", "4i", 0.1729, 0, 0.7656], ["O", "4i", 0.2051, 0, 0.075], ["Cl", "4i", 0.4307, 0, 0.6851]], "relaxed_in": "r²SCAN+rVV10", "starting_structure": "a calculated one, made by putting other elements into a structure from the Materials Project or the Crystallography Open Database and relaxing it with the learned potential PET-OMat"}, "values": {"band_gap_eV": 3.38, "gap_type": "indirect", "valence_top_at": "Γ", "conduction_bottom_at": "near k = (1.01, 0, −0.33)", "least_direct_gap_eV": 3.49, "least_direct_gap_at": "near k = (1.01, 0, −0.33)", "band_gap_with_spin_orbit_eV": 3.27, "least_direct_gap_with_spin_orbit_eV": 3.37}, "ground_state": {"method": "r²SCAN+rVV10", "program": "dft", "energy_above_hull_meV_per_atom": 37, "band_gap_eV": 2.76, "band_gap_with_spin_orbit_eV": 2.64, "magnetic_order": "none"}, "run_times": {"this_property": ["HSE06 single point with band energies, 2 runs (7 atoms): 9 s (24 k-points, bands at 1 k-point) and 15 s (72 k-points, bands at 3 k-points) on 16 vCPUs (Intel Xeon).", "HSE06+SOC single point with band energies (7 atoms, 24 k-points, bands at 1 k-point): 39 s on 16 vCPUs (Intel Xeon).", "Together these used 17 vCPU-minutes."]}}